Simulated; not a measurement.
{"material": "amorphous W₅₃B₃₇N₅Ta₅", "nominal_atomic_percent": {"B": 37.0, "N": 5.0, "Ta": 5.0, "W": 53.0}, "how_its_cells_were_made": "The learned potential PET-MAD-S 1.6 cooled 6 melts of about 100 atoms (starting temperature 4400 to 4500 K) at 120 K/ps, with its pressure corrected to DFT's, to 45% of their starting temperature, and then to 300 K in a few ps. VASP, in r²SCAN at one k-point, without spin, then relaxed each glass's atoms and volume at 0 K. Springs keep nitrogen atoms from pairing while a cell is hot, so a real melt might lose that nitrogen as gas. So fast a quench leaves more disorder than a real glass has, and the composition may really crystallise or unmix.", "cell": "Number 5 of 6. One cell's values scatter about the glass's.", "atoms_in_the_cell": {"B": 36, "N": 5, "Ta": 5, "W": 52}, "structure": {"method": "A learned potential's quench, relaxed in r²SCAN by VASP.", "cubic_cell_side_angstrom": 10.57, "positions_angstrom": {"B": [[0.89, 5.89, 4.89], [3.59, 9.97, 1.47], [5.69, 1.17, 6.57], [3.74, 0.65, 2.58], [3.19, 6.07, 0.25], [4.65, 4.81, 3.93], [9.59, 0.63, 5.28], [0.33, 10.09, 5.7], [5.77, 2.58, 7.99], [2.15, 5.43, 1.5], [10.25, 7.68, 7.66], [9.57, 2.54, 5.07], [0.63, 2.51, 10.5], [0.04, 5.94, 7.93], [2.71, 1.81, 3.18], [8.71, 7.72, 4.53], [9.32, 7.67, 1.45], [3.92, 8.27, 10.23], [7.74, 10.02, 10.25], [0.35, 1.31, 1.13], [10.06, 6.27, 9.57], [4.79, 8.63, 1.33], [7.31, 1.07, 3.09], [2.29, 5.26, 5.7], [5.22, 2.21, 0.69], [0.29, 8.43, 6.05], [5.93, 1.87, 9.66], [6.35, 5.55, 9.57], [0.45, 8.2, 0.88], [2.68, 2.2, 6.39], [3.08, 2.71, 9.21], [5.55, 7.43, 7.45], [7.1, 8.38, 7.58], [7.2, 2.59, 7.03], [6.27, 5.21, 4.59], [5.91, 5.09, 2.79]], "N": [[10.14, 9.84, 3.16], [2.28, 10.52, 8.38], [4.38, 9.33, 4.51], [1.99, 8.34, 3.51], [9.19, 0.04, 7.92]], "Ta": [[7.19, 8.59, 1.39], [4.07, 1.05, 8.1], [5.17, 7.53, 3.56], [0.56, 4.02, 6.48], [1.56, 10.37, 2.68]], "W": [[6.98, 7.07, 5.67], [3.19, 4.11, 7.42], [5.22, 10.43, 10.47], [4.33, 6.08, 5.84], [7.44, 1.18, 5.26], [6.04, 4.87, 7.44], [9.69, 6.44, 5.82], [9.4, 1.96, 7.24], [1.11, 1.46, 5.02], [5.22, 2.27, 2.96], [2.92, 3.55, 4.56], [7.67, 3.33, 9.12], [7.88, 6.23, 3.03], [5.61, 10.2, 3.02], [1.39, 1.88, 8.33], [2.7, 7.8, 1.58], [2.02, 4.3, 10.14], [1.47, 7.29, 9.58], [7.65, 3.3, 3.48], [8.19, 6.42, 8.1], [6.68, 4.0, 1.03], [8.73, 9.21, 6.36], [10.13, 4.1, 9.17], [5.37, 3.19, 5.59], [7.15, 0.45, 8.26], [7.36, 1.31, 0.93], [3.89, 0.8, 4.94], [8.19, 9.55, 3.7], [8.17, 4.25, 5.89], [9.61, 1.01, 9.75], [3.93, 4.3, 1.85], [1.3, 3.25, 2.13], [5.59, 9.44, 6.15], [9.31, 3.41, 1.07], [9.31, 8.41, 9.72], [2.38, 9.12, 5.33], [9.59, 1.41, 3.08], [0.03, 7.69, 3.39], [10.21, 4.35, 3.76], [1.76, 6.96, 6.88], [6.22, 8.15, 9.53], [3.02, 1.75, 0.66], [4.8, 3.81, 9.71], [9.62, 9.99, 1.2], [0.07, 5.87, 1.27], [1.86, 9.88, 10.32], [5.33, 6.44, 0.84], [0.48, 9.72, 7.99], [3.61, 8.85, 8.06], [4.05, 6.31, 8.81], [8.2, 6.05, 0.2], [2.55, 6.12, 3.61]]}}, "density": {"method": "The volume that VASP's r²SCAN gave after the learned potential's quench.", "known_error": "Against 31 measured amorphous metals it was 3% high on average, and its root-mean-square error in a change was 9%.", "g_per_cm3": 15.4}, "resistivity": {"method": "Calculated by the Kubo–Greenwood formula, in r²SCAN without spin, by our plane-wave PAW DFT code, at 500 eV on a shifted 3×3×3 mesh. The formula's delta function is broadened to a half-width of 0.1 eV at 1/e of its height. The conductivity is averaged over the axes. The structure is VASP's relaxed one, with no thermal motion, so the temperature enters only by the Fermi function. Spin–orbit coupling, localisation beyond the cell, and a real sample's impurities, voids and surfaces are left out.", "known_error": "It narrowly missed our bar on 93 measured amorphous metals with under 40% of Mn, Fe and Co. It was about 10% low on average, and the root-mean-square error of the logarithm was 26% (32% among films), against 53% for one constant. By a split made afterwards, the 71 that are based on transition metals give 21% against 28%, with 83% of clearly different pairs in the right order, where our bar is 85%. All ten that measure over 300 µΩ cm came out at 0.4 to 0.7 of that. Only one of the 93 held nitrogen, and none was a boride or phosphide of an early transition metal.", "at_300_k_microohm_cm": 163.0, "at_other_broadenings_microohm_cm": {"0.05 eV": 183.0, "0.2 eV": 157.0, "0.4 eV": 158.0}, "notes_on_the_results": {"cautions": ["Among the checked alloys that were calculated at 100 to 200 µΩ cm, one constant did as well as this method (22%), so a small difference from another such alloy may not be real."]}}, "density_of_states": {"method": "Our sums over the same levels, in r²SCAN without spin, by our plane-wave PAW DFT code, each broadened by exp(−x²/s²) with s = 0.15 eV, and counting both spins.", "known_error": "It wasn't checked against measurements. A measured Sommerfeld coefficient is larger than the bare one, by the electrons' coupling to vibrations and spins.", "at_the_fermi_level_per_ev_and_atom": 0.39}, "run_times": ["r²SCAN ground state and Kubo–Greenwood sums in our DFT code (98 atoms): 120 s on 16 vCPUs (AMD EPYC)."]}